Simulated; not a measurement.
{"formula": "HfPt5Al", "space_group": "P4/mmm", "property": "plasma frequency and Fermi velocity", "method": {"name": "r²SCAN", "program": "The DFT code and BoltzTraP2 26.3.1", "known_error": "In our tests on 28 metals, its plasma frequencies missed the measured ones by 13% in the median and were mostly too high, most of all in the magnets Fe and FeSn, at 1.7 and 2.6 times the measured."}, "notes": ["BoltzTraP2 interpolated the bands from 405 irreducible k-points. The sums over the Fermi surface are at 300 K, without spin–orbit coupling. The plasma frequency is Drude's, unscreened. All electrons are taken to have one mean free path λ, which isn't calculated. Correlations that make electrons heavier are left out."], "values": {"plasma_frequency_eV": 4.33, "rms_fermi_velocity_1e5_m_per_s": 6.49, "resistivity_times_mean_free_path_1e-16_ohm_m2": 19.0, "lowest_plasma_frequency_eV": 3.0, "highest_plasma_frequency_eV": 4.86, "resistivity_times_mean_free_path_along_best_axis_1e-16_ohm_m2": 15.3, "resistivity_times_mean_free_path_along_worst_axis_1e-16_ohm_m2": 37.4}, "structure": {"cell": {"a": 3.996, "c": 7.073}, "sites": [["Hf", "1a", 0, 0, 0], ["Pt", "1c", 0.5, 0.5, 0], ["Pt", "4i", 0, 0.5, 0.2836], ["Al", "1d", 0.5, 0.5, 0.5]], "relaxed_in": "r²SCAN", "starting_structure": "a calculated one from the Alexandria database"}, "ground_state": {"method": "r²SCAN", "program": "dft", "energy_above_hull_meV_per_atom": 16, "magnetic_order": "none"}, "notes_on_the_results": {"notes": ["The plasma frequency is 4.86 eV in the ab plane and 3.00 along c, with a root mean square of 4.33. On their own k-mesh, these sums have 0.27 states per eV and atom at the Fermi level.", "The resistivity times λ is 15.3 × 10⁻¹⁶ Ω m² in the ab plane and 37.4 along c, with a harmonic mean of 19.0."]}, "run_times": {"this_property": ["r²SCAN single point with band energies, 2 runs (7 atoms, 384 k-points): 15 s (bands at 75 k-points) and 16 s (bands at 175 k-points) on 4 vCPUs (AMD EPYC).", "r²SCAN single point with band energies, 3 runs (7 atoms, 384 k-points): from 6 s (bands at 320 k-points) to 10 s (bands at 405 k-points) on 16 vCPUs (AMD EPYC), summing to 25 s.", "BoltzTraP2, band interpolation and Boltzmann transport, 3 runs (7 atoms, 6 bands): from 12 s (75 irreducible k-points) to 16 s (175 irreducible k-points) on 4 vCPUs (AMD EPYC), summing to 43 s.", "Together these used 12 vCPU-minutes."]}}